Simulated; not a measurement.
{"formula": "Rb3Sc2PuSe6", "space_group": "C2/m", "property": "magnetic ground state among collinear orders", "method": {"name": "r²SCAN+rVV10", "program": "dft", "known_error": "On compounds of Ce, Yb and the actinides in our tests, it told rightly whether a magnet has a net moment or is an antiferromagnet in 29 of 41, and gave moments to 30 of 43 that have no magnetic order."}, "notes": ["The moments are spins alone, and a site's is that within a sphere whose radius is about 0.4 of its atom's shortest bond.", "The values with spin–orbit coupling rest on a further run, with no atom moved and the spins started along c. All the others leave it out. A small change in an actinide's spin doesn't show that the coupling matters little.", "A partly filled 5f shell has several states in r²SCAN, and a calculation can end in one that is up to 0.1 eV per atom above the lowest, with another gap and another ranking of the magnetic orders.", "The moments on plutonium are the spins alone, without the orbital moment, which opposes the spin and is usually as large or larger. The real moments on plutonium, and their order, may be quite different, or they may vanish. With five 5f electrons plutonium's real moment is about 1 μB at most, and with six it is zero, so a larger spin here doesn't mean a larger real moment.", "r²SCAN puts the filled 5f levels of plutonium too high and the empty ones too low, so the real gap may be much wider than r²SCAN's.", "With spin–orbit coupling a gap in r²SCAN+rVV10 is usually too narrow, so it needn't be nearer the real one than the gap without."], "caution": "Some of these results are doubtful; see the notes after them.", "structure": {"cell": {"a": 7.097, "b": 12.36, "c": 8.2, "beta": 106.92}, "sites": [["Rb", "2a", 0, 0, 0], ["Rb", "4g", 0, 0.3376, 0], ["Sc", "4h", 0, 0.1671, 0.5], ["Pu", "2d", 0, 0.5, 0.5], ["Se", "4i", 0.2132, 0, 0.6901], ["Se", "8j", 0.2388, 0.3244, 0.6917]], "relaxed_in": "r²SCAN+rVV10", "starting_structure": "a calculated one from the Alexandria database"}, "values": {"magnetic_order": "ferromagnetic", "kind_of_order_is_decided_in_this_method": false, "net_moment_μB_per_formula_unit": 5.0, "magnetisation_T": 0.17, "site_moments_μB": {"Pu": 4.8}, "with_spin_orbit": {"sizes_of_spin_moments_μB": {"Pu": 4.62}, "net_spin_moment_μB_per_formula_unit": 4.86}, "without_it_on_the_same_k_points": {"sizes_of_spin_moments_μB": {"Pu": 4.8}, "net_spin_moment_μB_per_formula_unit": 5.0}, "list_of_orders": [{"order": "spins opposed in all of the Pu–Pu pairs at 7.10 Å, half at 7.13 Å and none at 8.20 Å", "energy_meV_per_magnetic_atom": -0.1}, {"order": "spins opposed in none of the Pu–Pu pairs at 7.10 Å, none at 7.13 Å and all at 8.20 Å", "energy_meV_per_magnetic_atom": 0.0}, {"order": "parallel spins", "energy_meV_per_magnetic_atom": 0}, {"order": "spins opposed in all of the Pu–Pu pairs at 7.10 Å, half at 7.13 Å and all at 8.20 Å", "energy_meV_per_magnetic_atom": 0.0}]}, "ground_state": {"method": "r²SCAN+rVV10", "program": "dft", "energy_above_hull_meV_per_atom": 10}, "notes_on_the_results": {"notes": ["By their coarse meshes of k-points, the list's energies can be several meV off.", "The magnetic order is undecided, since the lowest states are too close to rank with confidence. One of them has opposed spins and no net moment, and the values are for another. The spins lie 7.1 Å or more apart and hardly couple, so they would be paramagnetic at all but the lowest temperatures.", "No state is clearly lower than this one, of those found from six collinear starts. The list's distances and energies, per Pu, are from rougher runs with fewer k-points, on the structure relaxed from parallel spins. With the full k-points, and relaxed only where that promised a gain, the best other state lies 0.1 meV per Pu lower. That is so slight that parallel spins are shown by convention. The gap depends on the order: in r²SCAN+rVV10 and on the same k-points, another state, with opposed spins and no net moment, has a gap that is 0.09 eV wider. The list leaves out further states, from 0.0 up."]}}